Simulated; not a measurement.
{"formula": "LaIrPdGe2", "space_group": "P4/nmm", "property": "Mössbauer parameters", "of": {"nucleus": "193Ir"}, "method": {"name": "r²SCAN", "program": "our DFT code", "known_error": "In our tests its isomer shifts missed 7 measured ones by 0.12 mm/s on average, of a range of 2.5, but none was in an alloy."}, "notes": ["The parameters are for atoms at rest. They are calculated with harder PAW data than usual. Velocities are for the γ ray of 73 keV. The splitting has the sign of eQVzz, for the ground level's tabulated quadrupole moment Q of +751 mb (Stone, IAEA, INDC(NDS)-0833, 2021).", "The isomer shift is against Ir metal, from the density at the nucleus by a straight line that is fitted to the measured shifts of 7 sites. So few sites make the known error itself unsure, and five of them are complex ions, which we calculated in salts of our own choice. We have compared this nucleus's splitting with measurement in only one oxide, where they agreed.", "Spin–orbit coupling is left out, which can move the gradients at and beside Ir. In our tests it moved some heavy elements' by next to nothing, and Bi's in Bi₂Se₃ by over half.", "In our repeats, our DFT code's and VASP's largest splittings of this nucleus differed by over a quarter in 8 of 34 crystals."], "structure": {"origin_choice": 2, "cell": {"a": 4.267, "c": 10.424}, "sites": [["La", "2c", 0.25, 0.25, 0.252], ["Ir", "2a", 0.75, 0.25, 0], ["Pd", "2c", 0.25, 0.25, 0.6328], ["Ge", "2b", 0.75, 0.25, 0.5], ["Ge", "2c", 0.25, 0.25, 0.8747]], "relaxed_in": "r²SCAN", "starting_structure": "a guess, made by putting other elements into a known structure and scaling its cell"}, "values": {"sites": {"Ir": {"isomer_shift_mm_per_s": -0.53}}}, "ground_state": {"method": "r²SCAN", "program": "our DFT code", "energy_above_hull_meV_per_atom": 9, "magnetic_order": "none"}, "notes_on_the_results": {"notes": ["By Löwdin's projections, Ir's d orbitals hold 8.06 electrons, and dxy + dx²−y² − (dxz + dyz)/2 − dz² is −0.20, with z along the axis of Vzz. These counts move charge from anions to cations, so they compare only between sites with like neighbours, and to about 0.03 electron. A positive imbalance makes Vzz more positive, but uneven p orbitals, which aren't counted, often outweigh it.", "The remaining notes are on the crystal's structure and ground state.", "The crystal lies 9 meV per atom above another structure of this formula, one from OQMD in space group P4/nmm too but with its atoms arranged differently."]}, "run_times": {"this_property": ["Our DFT code, r²SCAN single point with electric field gradients (10 atoms, 2,048 k-points, 800 eV cutoff): 92 s on 16 vCPUs (Intel Xeon).", "Our DFT code, r²SCAN single point with electric field gradients (10 atoms, 968 k-points, 800 eV cutoff): 2.8 min on 4 vCPUs (Intel Xeon).", "Our DFT code, r²SCAN single point (10 atoms, 486 k-points): 38 s on 4 vCPUs (Intel Xeon).", "Together these used 38 vCPU-minutes."]}}